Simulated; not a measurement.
{"formula": "TlNbO(P2O7)", "space_group": "P2_1/c", "property": "electric field gradients and quadrupole couplings", "method": {"name": "r²SCAN", "program": "dft", "known_error": "In our tests on 74 crystals, 83 quadrupole couplings of various elements lay typically 10% from the measured ones, and within 25% four times in five, though small ones can be far off."}, "notes": ["The gradients are for atoms at rest. Vzz is the tensor's principal value of largest size. A coupling is the size of eQVzz/h, for the isotope's tabulated quadrupole moment Q (Stone, IAEA, INDC(NDS)-0833, 2021). A site's number counts its element's sites in the structure's order.", "Spin–orbit coupling is left out, which can move the gradients at and beside Tl. In our tests it moved some heavy elements' by next to nothing, and Bi's in Bi₂Se₃ by over half.", "We haven't compared a gradient at Tl with measurement, so the known error doesn't cover it.", "The remaining notes are on the crystal's structure and ground state.", "In a wide-gap oxide of Ti, V, Nb, Ta, Mo or W, the gap in r²SCAN is typically 0 to 15% below the measured edge of absorption, by our tests."], "caution": "Some of these results are doubtful; see the notes after them.", "values": {"sites": {"Tl": {"Vzz_1e21_V_per_m2": -11.2, "asymmetry": 0.37}, "Nb": {"Vzz_1e21_V_per_m2": -7.34, "asymmetry": 0.33, "Vzz_axis": "towards a neighbouring O", "isotope": "93Nb", "quadrupole_coupling_size_MHz": 56.8, "highest_NQR_line_MHz": 9.38}, "P1": {"Vzz_1e21_V_per_m2": -5.47, "asymmetry": 0.9}, "P2": {"Vzz_1e21_V_per_m2": 4.41, "asymmetry": 0.86}, "O1": {"Vzz_1e21_V_per_m2": 10.3, "asymmetry": 0.23, "isotope": "17O", "quadrupole_coupling_size_MHz": 6.36, "highest_NQR_line_MHz": 1.89}, "O2": {"Vzz_1e21_V_per_m2": 13.2, "asymmetry": 0.41, "isotope": "17O", "quadrupole_coupling_size_MHz": 8.2, "highest_NQR_line_MHz": 2.38}, "O3": {"Vzz_1e21_V_per_m2": 9.69, "asymmetry": 0.2, "isotope": "17O", "quadrupole_coupling_size_MHz": 6.0, "highest_NQR_line_MHz": 1.79}, "O4": {"Vzz_1e21_V_per_m2": 7.75, "asymmetry": 0.22, "isotope": "17O", "quadrupole_coupling_size_MHz": 4.8, "highest_NQR_line_MHz": 1.43}, "O5": {"Vzz_1e21_V_per_m2": 9.82, "asymmetry": 0.16, "isotope": "17O", "quadrupole_coupling_size_MHz": 6.08, "highest_NQR_line_MHz": 1.81}, "O6": {"Vzz_1e21_V_per_m2": 9.41, "asymmetry": 0.2, "isotope": "17O", "quadrupole_coupling_size_MHz": 5.82, "highest_NQR_line_MHz": 1.73}, "O7": {"Vzz_1e21_V_per_m2": 9.24, "asymmetry": 0.02, "isotope": "17O", "quadrupole_coupling_size_MHz": 5.72, "highest_NQR_line_MHz": 1.72}, "O8": {"Vzz_1e21_V_per_m2": -3.97, "asymmetry": 0.59, "isotope": "17O", "quadrupole_coupling_size_MHz": 2.46, "highest_NQR_line_MHz": 0.696}}}, "structure": {"cell": {"a": 5.081, "b": 12.828, "c": 12.047, "beta": 111.08}, "sites": [["Tl", "4e", 0.2454, 0.1147, 0.0221], ["Nb", "4e", 0.4061, 0.0736, 0.7029], ["P", "4e", 0.0797, 0.7516, 0.7915], ["P", "4e", 0.191, 0.0865, 0.3867], ["O", "4e", 0.0632, 0.5157, 0.134], ["O", "4e", 0.0759, 0.2002, 0.3401], ["O", "4e", 0.1589, 0.2017, 0.6762], ["O", "4e", 0.2351, 0.6663, 0.3761], ["O", "4e", 0.2557, 0.6651, 0.7649], ["O", "4e", 0.3558, 0.0504, 0.3092], ["O", "4e", 0.3653, 0.1011, 0.5152], ["O", "4e", 0.4551, 0.0541, 0.8517]], "relaxed_in": "r²SCAN", "starting_structure": "a calculated one from the Materials Project"}, "ground_state": {"method": "r²SCAN", "program": "dft", "energy_above_hull_meV_per_atom": 5, "magnetic_order": "none"}, "notes_on_the_results": {"notes": ["By Löwdin's projections, Nb's d orbitals hold 2.97 electrons, and dxy + dx²−y² − (dxz + dyz)/2 − dz² is −0.28, with z along the axis of Vzz. These counts move charge from anions to cations, so they compare only between sites with like neighbours, and to about 0.03 electron. A positive imbalance makes Vzz more positive, but uneven p orbitals, which aren't counted, often outweigh it.", "Where the asymmetry is near 1, Vzz's sign and axis say little.", "The remaining notes are on the crystal's structure and ground state.", "The crystal lies 5 meV per atom above another structure of this formula, one from OQMD in space group C2/m."]}, "run_times": {"this_property": ["r²SCAN single point with electric field gradients (48 atoms, 48 k-points): 23 s on 16 vCPUs (AMD EPYC).", "r²SCAN single point (48 atoms, 48 k-points): 36 s on 16 vCPUs (AMD EPYC).", "Together these used 16 vCPU-minutes."]}}